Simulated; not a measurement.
{"formula": "Li3Tl2NiO6", "space_group": "C2/m", "property": "band gap", "method": {"name": "HSE06, without phonons or spin–orbit coupling, but for the values that name the coupling", "program": "dft", "known_error": "In our tests on 44 magnetic insulators of 3d metals, HSE06 missed the measured gap, mostly an edge of absorption, by 0.7 eV on average, and was usually too wide."}, "notes": ["Whether the gap is direct is judged in the zone of the magnetic cell, which is twice as large as the crystal's primitive cell and folds its bands.", "That is with the moments along c, and is only an estimate, since a magnet's band edges may be other states in the two methods.", "The remaining notes are on the crystal's structure and ground state.", "r²SCAN+U can choose the wrong magnetic order, or give one to a crystal that really has none."], "values": {"band_gap_eV": 2.03, "gap_type": "indirect", "least_direct_gap_eV": 2.23, "band_gap_with_spin_orbit_eV": 2.03, "sizes_of_the_largest_moments_within_atomic_spheres_μB": {"Ni": 0.89}}, "structure": {"cell": {"a": 5.41, "b": 9.812, "c": 5.117, "beta": 107.11}, "sites": [["Li", "2a", 0, 0, 0], ["Li", "4g", 0, 0.3687, 0], ["Tl", "4h", 0, 0.1707, 0.5], ["Ni", "2d", 0, 0.5, 0.5], ["O", "4i", 0.2829, 0, 0.7283], ["O", "8j", 0.225, 0.3533, 0.7426]], "relaxed_in": "r²SCAN+U (U = 2.4 eV on Ni)", "starting_structure": "a calculated one from the Alexandria database"}, "ground_state": {"method": "r²SCAN+U", "program": "dft", "energy_above_hull_meV_per_atom": 68, "band_gap_eV": 0.64, "band_gap_with_spin_orbit_eV": 0.64, "magnetic_order": "antiferromagnetic"}, "notes_on_the_results": {"notes": ["Spin–orbit coupling doesn't change the gap in r²SCAN+U on this structure, and so is taken not to change HSE06's."]}, "run_times": {"this_property": ["HSE06 single point with band energies (24 atoms, 36 k-points, bands at 8 k-points, spin-polarised): 63 s on 16 vCPUs (Intel Xeon)."]}}